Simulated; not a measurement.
{"formula": "Gd3UO7", "space_group": "P-1", "property": "refractive index and optical absorption", "method": {"name": "r²SCAN+U by independent particles, moved to HSE06's gap, without excitons, local fields, phonons or spin–orbit coupling", "program": "dft", "known_error": "We have no test on magnets, and in our tests on 54 other crystals with direct gaps over 1.2 eV, it missed the refractive index measured below the gap by 3% on average."}, "notes": ["Spin–orbit coupling, which is left out, splits a partly filled f shell, and may change the gap and this spectrum markedly.", "The onsets share the error of HSE06's gap. We have no test on such magnets, and in our tests on four magnetic dioxides of actinides HSE06 missed the measured gap by 0.3 eV on average.", "Coordinates of k are in the reciprocal axes of the conventional cell.", "The remaining notes are on the crystal's structure and ground state.", "The ground state's moments on uranium are the spins alone, without the orbital moments that spin–orbit coupling brings. The real moments on uranium, and their order, may be quite different, or they may vanish.", "In our tests on UO₂, CeO₂ and CeF₃, the gap in r²SCAN+U was about 1 to 3 eV too narrow (against the measured gaps in Chen and Kaltsoyannis, J. Phys. Chem. C 126, 11426, 2022; Lukens et al., Chemical Science, 2023; and Itoh et al., Journal of Luminescence, 2009).", "With spin–orbit coupling a gap in r²SCAN+U is usually too narrow, so it needn't be nearer the real one than the gap without.", "r²SCAN+U can choose the wrong magnetic order, or give one to a crystal that really has none."], "caution": "Some of these results are doubtful; see the notes after them.", "structure": {"cell": {"a": 6.58, "b": 6.64, "c": 7.823, "alpha": 89.4, "beta": 72.93, "gamma": 81.15}, "sites": [["Gd", "2i", 0.0059, 0.5379, 0.2486], ["Gd", "2i", 0.4622, 0.2737, 0.382], ["Gd", "2i", 0.4805, 0.2634, 0.8908], ["U", "1a", 0, 0, 0], ["U", "1b", 0, 0, 0.5], ["O", "2i", 0.0735, 0.2923, 0.0164], ["O", "2i", 0.084, 0.3011, 0.4501], ["O", "2i", 0.1088, 0.8654, 0.2205], ["O", "2i", 0.3196, 0.9281, 0.4761], ["O", "2i", 0.3528, 0.9368, 0.8769], ["O", "2i", 0.3555, 0.4412, 0.6681], ["O", "2i", 0.3652, 0.4511, 0.153]], "relaxed_in": "r²SCAN+U (U = 1 eV on uranium)", "starting_structure": "a guess, made by putting other elements into another crystal's structure, and relaxing or resizing it with learned potentials"}, "values": {"refractive_index_at_long_wavelengths": 2.04, "electronic_permittivity": 4.17, "refractive_index_at_589_nm": 2.08, "refractive_index_at_589_nm_by_polarisation": {"nearly perpendicular to the ab plane": 2.04, "at 27° from b": 2.09, "at 18° from a": 2.13}, "birefringence_at_long_wavelengths": 0.084, "birefringence_at_589_nm": 0.088, "abbe_number": 36, "onset_of_direct_absorption_at_1_per_μm_eV": 3.54, "onset_above_band_gap_eV": 0.06, "onset_of_direct_absorption_at_10_per_μm_eV": 5.43, "direct_absorption_at_589_nm_per_μm": 0, "efficiency_of_an_ideal_solar_cell_0.5_μm_thick_by_direct_absorption_percent": 0.4}, "ground_state": {"method": "r²SCAN+U", "program": "dft", "energy_above_hull_meV_per_atom": 0, "magnetic_order": "ferrimagnetic", "kind_of_order_is_decided_in_this_method": false}, "notes_on_the_results": {"notes": ["Every transition is moved up by 1.19 eV, which makes the least direct gap 3.49 eV, as in HSE06. That is also its band gap, to within 0.02 eV.", "The transition across r²SCAN+U's least direct gap, at the zone-boundary point k = (0.5, 0, 0), is forbidden or nearly so: its Kane energy 2|p|²/m is under 0.01 eV. No transition at that point up to 3.0 eV higher has a mean Kane energy of 1 eV.", "Some polarisation reaches 1 per μm at 3.51 eV, but from 3.62 to 4.16 eV none does, and only at 4.77 eV do they all. The first polarisation lies at 16° from c and the last at 28° from a, 73° apart. In between, the strongest absorption falls back to 0.16 per μm, at 3.78 eV.", "In a magnet one shift for all transitions is crude, and those within an ion's own shell, which colour many such crystals, are missing. With uranium, spin–orbit coupling could lower the edge by anything from almost nothing to about 1.2 eV, and no value from this spectrum is corrected for that. If p, d or f levels of uranium form a band edge, spin–orbit coupling mixes them, which can brighten a weak or forbidden transition, though not one that parity forbids, and can shrink the spread between polarisations. r²SCAN+U misplaces the f levels of Gd and uranium, so the transitions from or to them are unreliable.", "A weaker band lies below the main absorption, and the onset at 1 per μm may be either's.", "The remaining notes are on the crystal's structure and ground state.", "The magnetic order is undecided, since the lowest states are too close to rank with confidence."]}, "run_times": {"this_property": ["HSE06 single point with band energies, 2 runs (22 atoms, 24 k-points, bands at 5 k-points, spin-polarised): 7.1 to 17 min each on 16 vCPUs.", "PBEsol+U single point, 2 runs (22 atoms, 12 k-points, spin-polarised): 51 s to 3.8 min each on 4 vCPUs (Intel Xeon).", "PBEsol+U search for the lowest filling of the orbitals (22 atoms, 12 k-points, spin-polarised, light settings): 3.3 min on 4 vCPUs (Intel Xeon).", "r²SCAN+U single point with independent-particle optics, 2 runs (22 atoms, 144 k-points, spin-polarised): 6.7 min (1 k-point for the optics, 128 empty bands) and 49 min (165 empty bands, k·p interpolation between the k-points) on 16 vCPUs (Intel Xeon).", "Together these used 22 vCPU-hours."]}}